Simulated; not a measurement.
{"formula": "Pd2RhS4", "space_group": "Imma", "property": "electric field gradients and quadrupole couplings", "method": {"name": "r²SCAN", "program": "dft", "known_error": "In our tests on 74 crystals, 83 quadrupole couplings of various elements lay typically 10% from the measured ones, and within 25% four times in five, though small ones can be far off."}, "notes": ["The gradients are for atoms at rest. Vzz is the tensor's principal value of largest size. A coupling is the size of eQVzz/h, for the isotope's tabulated quadrupole moment Q (Stone, IAEA, INDC(NDS)-0833, 2021). A site's number counts its element's sites in the structure's order."], "caution": "Some of these results are doubtful; see the notes after them.", "structure": {"cell": {"a": 7.02, "b": 7.088, "c": 9.959}, "sites": [["Pd", "4a", 0, 0, 0], ["Pd", "4e", 0, 0.25, 0.6268], ["Rh", "4c", 0.25, 0.25, 0.25], ["S", "8h", 0, 0.0256, 0.2413], ["S", "8i", 0.2322, 0.25, 0.0122]], "relaxed_in": "r²SCAN", "starting_structure": "a guess, made by putting other elements into another crystal's structure, and relaxing or resizing it with learned potentials"}, "values": {"sites": {"Pd1": {"Vzz_1e21_V_per_m2": null}, "Pd2": {"Vzz_1e21_V_per_m2": null}, "Rh": {"Vzz_1e21_V_per_m2": -4.33, "asymmetry": 0.18}, "S1": {"Vzz_1e21_V_per_m2": 3.46, "asymmetry": 0.28, "Vzz_axis": "at 43° to its shortest bond (to Pd)", "isotope": "33S", "quadrupole_coupling_size_MHz": 5.81, "highest_NQR_line_MHz": 2.94}, "S2": {"Vzz_1e21_V_per_m2": -3.28, "asymmetry": 0.68, "Vzz_axis": "towards a neighbouring Rh", "isotope": "33S", "quadrupole_coupling_size_MHz": 5.51, "highest_NQR_line_MHz": 2.96}}}, "ground_state": {"method": "r²SCAN", "program": "dft", "energy_above_hull_meV_per_atom": 69, "magnetic_order": "none"}, "notes_on_the_results": {"notes": ["In 10²¹ V/m², Vzz comes out as −3.23 (asymmetry 0.01) at Pd1 and −0.86 (asymmetry 0.45) at Pd2. That isn't given as a value, since it's what is left of large parts that cancel, on which our codes have disagreed.", "By Löwdin's projections, S1's p orbital along the axis of Vzz holds 1.44 electrons, and the two across it 1.49 each on average; S2's p orbital along the axis of Vzz holds 1.51 electrons, and the two across it 1.46 each on average. These counts move charge from anions to cations, so they compare only between sites with like neighbours, and to about 0.03 electron. In our tests an imbalance of under 0.2 electron followed the gradient poorly.", "At Rh, a coarser mesh of k-points may change the gradient by up to a quarter, or by 0.04 × 10²¹ V/m² where it is small."]}, "run_times": {"this_property": ["r²SCAN single point with electric field gradients, 2 runs (14 atoms): 14 s (9×9×9 k-mesh) and 14 s (7×7×7 k-mesh) on 16 vCPUs (AMD EPYC).", "r²SCAN single point (14 atoms, 7×7×7 k-mesh): 11 s on 16 vCPUs (AMD EPYC).", "Together these used 10 vCPU-minutes."]}}